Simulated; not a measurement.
{"formula": "NdPd3S4", "space_group": "Pm-3n", "property": "orbital make-up of the electronic states", "method": {"name": "r²SCAN, with Löwdin's projections of the states", "program": "our DFT code", "known_error": "In our tests on 61 crystals, our DFT code and VASP agreed within 0.05 eV on a centre and 1 point on a share nine times in ten, but another choice of orbitals often changes a share by 10 to 60% of itself, and typically moves a centre by 0.1 eV, or by 0.3 for an early metal's d and 0.7 for a metal's p."}, "notes": ["Our DFT code projects the states on free atoms' orbitals, made orthogonal by Löwdin's method, and our own script averages over energy, so counts and shares are approximate.", "A shell's centre is the mean energy of the middle 80% of its filled states, over all its element's atoms, and its marks are the means around their 10% and 90% points. Its count includes its share of the bonds, so a formally empty shell has one too.", "Energies are from the Fermi level, and states are counted down to −12 eV, or −17 for Nd 5d and S 3p. A shell may have gaps between its marks, so its centre is a mean and needn't be a level. Weight in a distant band can pull a mark far out, and the centre too.", "Densities of states are of both spins, and are converged to about 5%, except beside narrow peaks and in dips. Those at the Fermi level are averaged over about 0.1 eV, so beside a steep edge they take in its tail.", "The rest of the states lies in shells that aren't named, such as most elements' outer s, or in no orbital, as between the atoms. Most metals' empty p shells aren't projected on, so their neighbours' counts and shares take in part of that weight.", "The d shell of Nd is wide enough to take in part of the neighbours' states, so its weight in the filled states and at the Fermi level can be too high.", "The remaining notes are on the crystal's structure and ground state.", "Nd is calculated as trivalent, with its 4f electrons held in the core, so their moment and levels are left out. Its PAW file is pslibrary's, regenerated with an added f projector that was set by agreement with VASP."], "structure": {"cell": {"a": 6.735}, "sites": [["Nd", "2a", 0, 0, 0], ["Pd", "6c", 0.25, 0, 0.5], ["S", "8e", 0.25, 0.25, 0.25]], "relaxed_in": "r²SCAN", "starting_structure": "a calculated one from the Materials Project"}, "values": {"filled_shells": {"Nd 5d": {"electrons_per_atom": 1.8, "centre_eV": null, "lower_mark_eV": null, "upper_mark_eV": -1.9}, "Pd 4d": {"electrons_per_atom": 9.0, "centre_eV": -3.2, "lower_mark_eV": -5.8, "upper_mark_eV": -1.6}, "S 3p": {"electrons_per_atom": 4.5, "centre_eV": -4.29, "lower_mark_eV": -6.4, "upper_mark_eV": -1.6}}, "states_at_the_fermi_level_per_eV_per_atom": 0.43, "mean_states_per_eV_per_atom_in_ranges_from_the_fermi_level": {"−1.5 to 0 eV": 0.31, "−0.3 to 0 eV": 0.3, "0 to 0.3 eV": 0.25, "0 to 1.5 eV": 0.34}, "shares_at_the_fermi_level_percent": {"Pd 4d": 46, "S 3p": 37, "Nd 5d": 1, "the rest": 17}, "states_at_the_fermi_level_per_eV_per_atom_of_its_element": {"Nd 5d": 0.021, "Pd 4d": 0.53, "S 3p": 0.32}}, "ground_state": {"method": "r²SCAN", "program": "our DFT code", "energy_above_hull_meV_per_atom": 0, "magnetic_order_without_4f_moments": "none"}, "notes_on_the_results": {"notes": ["Part of Nd 5d lies far down, among the s bands, which pull its lower mark down to −13.3 eV, and can pull its centre too, which comes out at −4.98 eV, so neither is given as a value.", "Within 1.5 eV of the Fermi level the density of states, per eV and atom and averaged over about 0.1 eV, is highest (1.18) at the lower end of that range. Within 1.5 eV of the Fermi level it is lowest (0.024) at −0.90 eV."]}, "run_times": {"this_property": ["Our DFT code, r²SCAN single point with density of states (16 atoms, 6×6×6 k-mesh, 10×10×10 k-mesh for the density of states): 23 s on 16 vCPUs (AMD EPYC)."]}}